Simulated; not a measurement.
{"material": "amorphous Fe₇₂B₁₉Ta₉", "nominal_atomic_percent": {"B": 19.0, "Fe": 72.0, "Ta": 9.0}, "how_its_cells_were_made": "The learned potential PET-OMat-S 1.0 cooled 4 melts of about 100 atoms (starting temperature 3700 to 4000 K) at 100 to 110 K/ps, with its pressure corrected to DFT's, to 45% of their starting temperature, and then to 300 K in a few ps. VASP, in r²SCAN at one k-point, with collinear spin from a ferromagnetic start, then relaxed each glass's atoms and volume at 0 K. So fast a quench leaves more disorder than a real glass has, and the composition may really crystallise or unmix.", "cell": "Number 2 of 4. One cell's values scatter about the glass's.", "atoms_in_the_cell": {"B": 19, "Fe": 72, "Ta": 9}, "structure": {"method": "A learned potential's quench, relaxed in r²SCAN by VASP.", "cubic_cell_side_angstrom": 10.374, "positions_angstrom": {"B": [[7.51, 7.03, 6.56], [10.34, 2.75, 5.49], [7.11, 8.78, 1.22], [8.17, 2.7, 2.84], [2.73, 3.02, 0.86], [0.55, 3.29, 8.59], [10.14, 7.84, 0.58], [7.44, 2.97, 6.42], [2.16, 7.18, 2.47], [7.27, 0.11, 1.93], [0.45, 0.5, 1.93], [6.28, 3.49, 0.59], [2.28, 8.75, 7.71], [3.68, 0.92, 4.69], [5.16, 6.15, 10.32], [9.24, 5.63, 3.57], [8.9, 7.72, 7.5], [5.02, 4.06, 5.88], [7.88, 3.26, 1.14]], "Fe": [[1.2, 6.28, 4.33], [9.2, 9.61, 8.07], [3.87, 4.85, 7.4], [10.11, 9.98, 3.92], [2.71, 3.24, 8.61], [7.5, 6.5, 4.45], [1.03, 4.14, 0.2], [1.38, 4.21, 6.39], [5.03, 0.43, 6.19], [3.56, 2.49, 6.14], [1.19, 1.98, 7.16], [7.31, 4.7, 2.67], [1.12, 8.88, 1.82], [2.26, 10.31, 5.97], [9.39, 3.57, 7.1], [2.12, 0.34, 3.44], [7.78, 0.85, 4.11], [6.15, 6.43, 8.4], [6.38, 2.02, 2.1], [8.46, 3.75, 4.68], [8.39, 7.9, 9.77], [8.52, 8.89, 5.69], [2.6, 0.69, 1.22], [0.54, 7.73, 8.64], [1.27, 1.71, 9.89], [6.26, 8.86, 5.37], [7.23, 5.45, 0.25], [3.98, 8.95, 4.81], [9.87, 0.75, 6.04], [9.1, 9.38, 1.69], [1.81, 2.3, 4.66], [5.33, 4.68, 3.92], [1.73, 8.48, 4.16], [0.42, 8.61, 6.27], [3.76, 7.07, 1.11], [3.33, 0.86, 8.08], [6.85, 8.67, 7.78], [9.94, 1.92, 3.61], [5.39, 10.19, 1.05], [5.67, 8.2, 10.06], [1.05, 10.28, 8.16], [9.58, 4.14, 1.99], [5.31, 4.35, 9.28], [9.26, 3.63, 9.85], [3.53, 9.02, 2.37], [9.67, 7.73, 3.86], [3.62, 6.96, 8.8], [4.39, 8.8, 7.42], [5.41, 0.16, 3.52], [7.7, 10.13, 9.97], [1.19, 2.49, 2.09], [8.36, 6.92, 1.87], [1.66, 6.83, 0.26], [6.93, 4.89, 6.38], [9.72, 5.92, 10.32], [5.5, 0.14, 8.85], [1.22, 5.4, 8.51], [4.93, 4.67, 1.53], [3.2, 4.67, 4.95], [6.09, 2.55, 5.01], [7.12, 1.94, 9.86], [0.28, 6.29, 2.1], [9.43, 1.51, 8.72], [0.4, 4.2, 4.05], [7.51, 8.92, 3.38], [8.97, 1.44, 1.26], [5.4, 2.6, 7.58], [0.05, 9.89, 10.25], [8.52, 5.83, 8.32], [7.4, 3.69, 8.4], [3.26, 4.99, 10.18], [3.66, 6.75, 3.77]], "Ta": [[7.42, 0.82, 7.12], [5.84, 7.11, 2.48], [5.14, 6.65, 5.9], [3.09, 9.3, 9.9], [2.42, 4.81, 2.43], [4.52, 2.05, 10.3], [9.65, 6.04, 6.03], [3.96, 2.44, 2.95], [2.33, 6.86, 6.45]]}}, "density": {"method": "The volume that VASP's r²SCAN gave after the learned potential's quench.", "known_error": "Against 31 measured amorphous metals it was 3% high on average, and its root-mean-square error in a change was 9%.", "g_per_cm3": 8.71}}